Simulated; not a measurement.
{"formula": "CsBrF4", "space_group": "C2/c", "property": "spin–orbit splittings at the band edges", "method": {"name": "r²SCAN with spin–orbit coupling", "program": "dft", "known_error": "In our tests on 11 semiconductors with no atom heavier than tellurium, r²SCAN's split-off energies were typically 5% under the measured ones (in Carrier and Wei, arXiv:cond-mat/0403409), while its gaps are usually too narrow, and its spin splittings have had only one test against measurement (Sakano et al., arXiv:1205.3005)."}, "notes": ["The bands, and so the gap, were made self-consistent with spin–orbit coupling, with no atom moved.", "The crystal has an inversion, which with time reversal keeps every level twofold, so no band's spins are split.", "Coordinates of k are in the reciprocal axes of the conventional cell.", "The remaining notes are on the crystal's structure and ground state.", "The gap of a halide in r²SCAN is typically 25 to 35% too narrow, by our tests."], "caution": "The crystal's structure or ground state is in some doubt; see the notes after the results.", "structure": {"cell": {"a": 11.12, "b": 5.178, "c": 9.104, "beta": 102.84}, "sites": [["Cs", "4e", 0, 0.2263, 0.25], ["Br", "4c", 0.25, 0.25, 0], ["F", "8f", 0.0739, 0.2728, 0.9357], ["F", "8f", 0.231, 0.0251, 0.6326]], "relaxed_in": "r²SCAN", "starting_structure": "a calculated one from the Alexandria database"}, "values": {"r²SCAN_gap_without_the_coupling_eV": 4.05, "r²SCAN_gap_with_the_coupling_eV": 4.01, "valence_top_at": "near k = (1, 0.33, 0)", "conduction_bottom_at": "zone-boundary point k = (1, 0, 0)", "valence_spin_splitting_meV": 0, "valence_spin_splitting_coefficient_α_eV_Å": 0, "conduction_spin_splitting_meV": 0, "conduction_spin_splitting_coefficient_α_eV_Å": 0}, "ground_state": {"method": "r²SCAN", "program": "dft", "energy_above_hull_meV_per_atom": 7, "magnetic_order": "none"}, "notes_on_the_results": {"notes": ["Without the coupling, the conduction edge at the zone-boundary point k = (1, 0, 0) has three levels within 292 meV. With it, the second pair of levels there lies 183 meV higher than the first, and the third 400 meV higher. The closest fit to one threefold level has a split-off energy of 202 meV. That doesn't count as a value, since the fit misses one of the levels by 45 meV.", "Without the coupling, the valence edge isn't a threefold level that lies clear of the other bands, so it gets no split-off energy.", "The remaining notes are on the crystal's structure and ground state.", "The crystal lies 7 meV per atom above another structure of this formula, one from the Materials Project in space group Immm."]}, "run_times": {"this_property": ["r²SCAN+SOC single point with band energies (12 atoms, 36 k-points, with a search for the band edges over many further k-points): 14 s on 16 vCPUs (Intel Xeon)."]}}